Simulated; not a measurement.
{"formula": "Ca2P2O7", "space_group": "C2/m", "property": "band gap", "method": {"name": "HSE06, without phonons or spin–orbit coupling, but for the values that name the coupling", "program": "dft"}, "notes": ["Coordinates of k are in the reciprocal axes of the conventional cell."], "caution": "The crystal's structure or ground state is in some doubt; see the notes after the results.", "structure": {"cell": {"a": 6.875, "b": 9.13, "c": 4.657, "beta": 100.86}, "sites": [["Ca", "4g", 0, 0.3084, 0], ["P", "4i", 0.214, 0, 0.4129], ["O", "2c", 0, 0, 0.5], ["O", "4i", 0.3599, 0, 0.7011], ["O", "8j", 0.2262, 0.1388, 0.2354]], "relaxed_in": "r²SCAN", "starting_structure": "a calculated one from the Alexandria database"}, "values": {"band_gap_eV": 7.18, "gap_type": "indirect", "valence_top_at": "zone-boundary point k = (0, 0, 0.5)", "conduction_bottom_at": "Γ", "least_direct_gap_eV": 7.42, "least_direct_gap_at": "Γ", "band_gap_with_spin_orbit_eV": 7.18}, "measured": ["Measured on Ca2P2O7 (phase not stated): optical gap 8.3 eV."], "ground_state": {"method": "r²SCAN", "program": "dft", "energy_above_hull_meV_per_atom": 21, "band_gap_eV": 5.99, "magnetic_order": "none"}, "notes_on_the_results": {"notes": ["Spin–orbit coupling doesn't change the gap in r²SCAN on this structure, and so is taken not to change HSE06's.", "The remaining notes are on the crystal's structure and ground state.", "The crystal lies 21 meV per atom above another structure of this formula, in space group P4_1."], "on_the_method": {"known_error": "In our tests on 19 crystals other than halides to which it gave over 6 eV, HSE06 missed the measured gap, mostly an edge of absorption, by 0.65 eV on average, and was usually too narrow."}}, "run_times": {"this_property": ["HSE06 single point with band energies (11 atoms, 36 k-points, bands at 4 k-points): 9 s on 16 vCPUs (AMD EPYC).", "r²SCAN+SOC single point with band energies (11 atoms, 75 k-points, with a search for the band edges over many further k-points): 10 s on 16 vCPUs (AMD EPYC).", "Together these used 5.1 vCPU-minutes.", "Of these, the runs added for a study of the band edges with spin–orbit coupling (methods run: r²SCAN+SOC) used 2.7 vCPU-minutes.", "A calculation may also rest on runs that weren't added for it."]}}